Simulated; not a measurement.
{"formula": "CsBr", "space_group": "Pm-3m", "property": "relaxed structure and ground state", "method": {"name": "B3LYP", "program": "dft", "in_general": "The crystal is relaxed with density functional theory in a plane-wave PAW code, using B3LYP, a hybrid functional that was fitted to molecules, with a fifth of exact exchange, with spin. DFT starts from a learned potential's guess (PET-MAD or PET-OMat) where that lies near the starting structure, and from the starting structure too where the guess goes far. A few collinear magnetic orders are tried wherever a moment survives, and the relaxation keeps the starting symmetry unless such an order lowers it. All this is at 0 K, for perfectly ordered crystals, without zero-point energy, spin–orbit coupling, a Hubbard U or long-range dispersion forces. Here r²SCAN relaxes each crystal first and searches its magnetic orders. B3LYP then relaxes it again on a coarser k-mesh, and its energy is corrected to the usual mesh by the change that r²SCAN shows between the two. In HSE06, where we tested it, that leaves an error of about 2 meV per atom in an insulator, and up to 20 in a metal. Where both functionals give a crystal no moments and a gap of over 0.15 eV, and r²SCAN shows that the coarser mesh displaces its structure, that is corrected in the same way."}, "structure": {"cell": {"a": 4.455}, "sites": [["Cs", "1a", 0, 0, 0], ["Br", "1b", 0.5, 0.5, 0.5]], "relaxed_in": "B3LYP", "starting_structure": "a measured one from the Crystallography Open Database", "before_relaxation": {"space_group": "Pm-3m", "cell": {"a": 4.286}, "sites": [["Cs", "1a", 0, 0, 0], ["Br", "1b", 0.5, 0.5, 0.5]]}}, "values": {"volume_Å3_per_atom": 44.22, "density_g_per_cm3": 4.0, "formation_energy_eV_per_atom": -1.955, "band_gap_eV": 5.58, "least_direct_gap_eV": 5.62, "magnetic_order": "none"}, "measured": ["Measured at an unlisted temperature: a = 4.286 Å (Wyckoff, Crystal Structures, volume 1, 1963; COD 9008788). That cell is probably in the old kX units, and so may be 0.2% too short. The relaxed volume is 12.3% larger."], "notes_on_the_results": {"notes": ["Relaxed CsBr: space group Pm-3m, 2 atoms in the primitive cell, 44.22 Å³ per atom, 4.00 g/cm³", "Neighbours: Cs has 8 Br at 3.86 Å [CsBr₈ cube]. Br has 8 Cs at 3.86 Å.", "Formation energy: −1.955 eV per atom, from bcc Cs (space group Im-3m) and solid Br₂ (space group Cmce).", "Magnetism: no moments.", "r²SCAN had relaxed the crystal to 40.42 Å³ per atom.", "Band gap (B3LYP): 5.58 eV, indirect, from M to Γ. The least direct gap is 5.62 eV, at Γ. On this structure r²SCAN's gap is 4.82 eV, and its least direct gap is 4.85 eV."]}, "run_times": {"this_calculation": ["The learned potential PET-MAD, first guess at the structure, which DFT may not use (2 atoms): 14 s on 4 vCPUs (Intel Xeon).", "r²SCAN single point, 3 runs (2 atoms): from 1 s (54 k-points) to 2 s (500 k-points) on 4 vCPUs (Intel Xeon), summing to 5 s.", "r²SCAN relaxation, 2 runs (2 atoms): 3 s (108 k-points, 4 steps) and 3 s (500 k-points, 3 steps) on 4 vCPUs (Intel Xeon).", "B3LYP relaxation (2 atoms, 54 k-points, 5 steps): 39 s on 16 vCPUs (Intel Xeon).", "r²SCAN single point with band energies, 2 runs (2 atoms, 5×5×5 k-mesh): 2 s (bands at 51 k-points) and 2 s (bands at 20 k-points) on 4 vCPUs (Intel Xeon).", "B3LYP single point with band energies (2 atoms, 54 k-points, bands at 1 k-point): 4 s on 16 vCPUs (Intel Xeon).", "Together these used 13 vCPU-minutes."]}}